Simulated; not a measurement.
{"formula": "As2OS2", "space_group": "P1", "property": "band gap", "method": {"name": "HSE06, without phonons or spin–orbit coupling, but for the values that name the coupling", "program": "dft", "known_error": "In our tests on 150 semiconductors to which it gave 1 to 4 eV, HSE06 missed the measured gap by 0.3 eV on average, and was up to about 1 eV too narrow in ionic ones."}, "notes": ["HSE06's band edges were sought on its k-mesh, at points where the ground state's bands lie at or near their edges, and where its own levels pointed to a narrower gap. So a place that symmetry doesn't fix is usually taken from those bands, and is only rough.", "Coordinates of k are in the reciprocal axes of the conventional cell."], "caution": "The crystal's structure or ground state is in some doubt; see the notes after the results.", "structure": {"cell": {"a": 4.366, "b": 5.495, "c": 9.51, "alpha": 64.83, "beta": 88.56, "gamma": 90.78}, "sites": [["As", "1a", 0, 0, 0], ["As", "1a", 0.0965, 0.1688, 0.4786], ["As", "1a", 0.6151, 0.3401, 0.215], ["As", "1a", 0.7988, 0.5123, 0.6938], ["O", "1a", 0.2179, 0.308, 0.2747], ["O", "1a", 0.7067, 0.206, 0.4188], ["S", "1a", 0.109, 0.4476, 0.9024], ["S", "1a", 0.168, 0.5624, 0.5065], ["S", "1a", 0.6249, 0.9457, 0.1869], ["S", "1a", 0.6912, 0.063, 0.7906]], "relaxed_in": "r²SCAN+rVV10", "starting_structure": "a calculated one from the Alexandria database"}, "values": {"band_gap_eV": 1.81, "gap_type": "indirect", "valence_top_at": "zone-boundary point k = (0, 0.5, 0)", "conduction_bottom_at": "zone-boundary point k = (0, 0.5, 0.5)", "least_direct_gap_eV": 1.99, "least_direct_gap_at": "near k = (0.01, 0.49, 0.28)", "band_gap_with_spin_orbit_eV": 1.81}, "ground_state": {"method": "r²SCAN+rVV10", "program": "dft", "energy_above_hull_meV_per_atom": 52, "band_gap_eV": 1.24, "magnetic_order": "none"}, "notes_on_the_results": {"notes": ["Spin–orbit coupling doesn't change the gap in r²SCAN on this structure, and so is taken not to change HSE06's.", "The remaining notes are on the crystal's structure and ground state.", "The crystal's relaxation moved far from the starting structure."]}, "run_times": {"this_property": ["HSE06 single point with band energies (10 atoms, 80 k-points, bands at 6 k-points): 32 s on 16 vCPUs (AMD EPYC).", "r²SCAN single point (10 atoms, 48 k-points): 12 s on 4 vCPUs (AMD EPYC).", "r²SCAN single point (10 atoms, 196 k-points): 11 s on 16 vCPUs (AMD EPYC).", "r²SCAN single point with band energies (10 atoms, 48 k-points, bands at 188 k-points): 11 s on 16 vCPUs (AMD EPYC).", "r²SCAN single point with band energies, 3 runs (10 atoms, 48 k-points): from 16 s (bands at 58 k-points) to 18 s (bands at 45 k-points) on 4 vCPUs (AMD EPYC), summing to 51 s.", "r²SCAN+SOC single point with band energies (10 atoms, 48 k-points, with a search for the band edges over many further k-points): 38 s on 16 vCPUs (AMD EPYC).", "Together these used 29 vCPU-minutes.", "Of these, the runs added for a study of the band edges with spin–orbit coupling (methods run: r²SCAN, r²SCAN+SOC) used 20 vCPU-minutes.", "A calculation may also rest on runs that weren't added for it."]}}